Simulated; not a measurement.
{"formula": "K3MoO4", "space_group": "Pmn2_1", "property": "refractive index and optical absorption", "method": {"name": "r²SCAN+U by independent particles, moved to HSE06's gap, without excitons, local fields, phonons or spin–orbit coupling", "program": "dft", "known_error": "We have no test on magnets, and in our tests on 54 other crystals with direct gaps over 1.2 eV, it missed the refractive index measured below the gap by 3% on average."}, "notes": ["In a magnet one shift for all transitions is crude, and those within an ion's own shell, which colour many such crystals, are missing.", "The onsets share the error of HSE06's gap. In our one test on a magnet of a 4d or 5d metal HSE06's gap was about 2 eV wider than the measured one, and in 44 magnetic insulators of 3d metals it missed by 0.7 eV on average.", "The remaining notes are on the crystal's structure and ground state.", "The gap in r²SCAN+U may be too narrow, but a U on Mo or W can also open a gap in a crystal that is really a metal.", "r²SCAN+U can choose the wrong magnetic order, or give one to a crystal that really has none.", "A U can give moments to a compound with one d electron that really has none, as it does the metal SrVO₃, and VO₂, whose ions really pair."], "caution": "Some of these results are doubtful; see the notes after them.", "structure": {"cell": {"a": 8.412, "b": 6.649, "c": 6.018}, "sites": [["K", "2a", 0, 0.1473, 0], ["K", "4b", 0.2395, 0.3258, 0.4846], ["Mo", "2a", 0, 0.8204, 0.4652], ["O", "2a", 0, 0.0827, 0.5629], ["O", "2a", 0, 0.7735, 0.1652], ["O", "4b", 0.1947, 0.719, 0.5492]], "relaxed_in": "r²SCAN+U (U = 2.7 eV on Mo)", "starting_structure": "a calculated one from the Alexandria database"}, "values": {"refractive_index_at_long_wavelengths": 1.72, "electronic_permittivity": 2.96, "refractive_index_at_589_nm": 1.8, "refractive_index_at_589_nm_by_polarisation": {"along a": 1.82, "along b": 1.8, "along c": 1.8}, "birefringence_at_long_wavelengths": 0.022, "birefringence_at_589_nm": 0.02, "abbe_number": null, "onset_of_direct_absorption_at_1_per_μm_eV": 2.2, "onset_above_band_gap_eV": 0.68, "onset_of_direct_absorption_at_10_per_μm_eV": 5.26, "direct_absorption_at_589_nm_per_μm": 0.54, "efficiency_of_an_ideal_solar_cell_0.5_μm_thick_by_direct_absorption_percent": 11.0}, "ground_state": {"method": "r²SCAN+U", "program": "dft", "energy_above_hull_meV_per_atom": 33, "magnetic_order": "ferromagnetic", "kind_of_order_is_decided_in_this_method": false}, "notes_on_the_results": {"notes": ["Every transition is moved up by 0.43 eV, which makes the least direct gap 1.85 eV, as in HSE06. The band gap in HSE06 is 1.52 eV, and without a phonon or the flip of a spin nothing is absorbed between the two.", "The transition across r²SCAN+U's least direct gap, at Γ, is weak: its Kane energy 2|p|²/m is 0.01 eV, as a mean over polarisations (0.00 along a, 0.04 along b and 0.00 along c). No transition at that point up to 3.0 eV higher has a mean Kane energy of 1 eV.", "Direct absorption that is under 1 per μm, but can still matter in a thick piece, begins at the least direct gap of 1.85 eV.", "The polarisations' onsets lie close together: their spread, from where one reaches 1 per μm to where all do, is 0.04 eV.", "Up to 9 eV, the mean ε₂, smoothed by 0.1 eV, has 5 peaks, of which the lowest in energy and the most prominent are 0.33 at 3.1 eV, 2.6 at 6.0 eV, 2.9 at 6.6 eV and 4.9 at 7.8 eV.", "Light of 589 nm lies above the direct gap, so the index there is the real part of a complex one, which we haven't tested and which can change fast with the wavelength. The mean index rises by 0.0106 from 656 to 486 nm, for an Abbe number of 75.9, which doesn't count, since the crystal absorbs at or near those wavelengths.", "Sunlight (AM1.5G) offers 28.4 mA/cm² above the band gap of 1.52 eV, of which a film 500 nm thick on a mirror, with no reflection at its front, absorbs 10.0 by direct transitions. With only the radiative loss of a perfect absorber with that gap, a film's efficiency would be 11.0%.", "HSE06 can hold up moments and open a false gap in a compound of a 4d or 5d metal that is really a metal, as many ruthenates and molybdates are.", "The remaining notes are on the crystal's structure and ground state.", "The lowest calculated mixture of competing phases rests on the fitted energy of Mo, with which that metal's compounds are usually off by 0.1 eV for each of its atoms, and seldom by over 0.3. Alloys and other metal-rich compounds of Mo are left out in r²SCAN+U, and one of them might lower the mixture.", "The magnetic order is undecided, since the lowest states are too close to rank with confidence.", "The gap depends on the order: in r²SCAN+U and on the same k-points, another state, with opposed spins and no net moment, has a gap that is 0.13 eV wider."]}, "run_times": {"this_property": ["HSE06 single point with band energies, 2 runs (16 atoms, 24 k-points, bands at 5 k-points, spin-polarised): 62 to 75 s each on 16 vCPUs (Intel Xeon).", "PBEsol+U single point, 2 runs (16 atoms, 8 k-points, spin-polarised): 11 to 16 s each on 4 vCPUs (Intel Xeon).", "PBEsol+U search for the lowest filling of the orbitals (16 atoms, 8 k-points, spin-polarised, light settings): 1.7 min on 4 vCPUs (Intel Xeon).", "r²SCAN+U single point with independent-particle optics (16 atoms, 108 k-points, 141 bands, k·p interpolation between the k-points, spin-polarised): 1.8 min on 16 vCPUs (Intel Xeon).", "r²SCAN+U single point with independent-particle optics (16 atoms, 108 k-points, 1 k-point for the optics, 33 empty bands, spin-polarised): 86 s on 16 vCPUs (Intel Xeon).", "Together these used 97 vCPU-minutes."]}}